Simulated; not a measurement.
{"formula": "As", "space_group": "R-3m", "property": "relaxed structure and ground state", "method": {"name": "r²SCAN", "program": "dft", "in_general": "The crystal is relaxed with density functional theory in a plane-wave PAW code, using r²SCAN, a meta-GGA functional, with spin. DFT starts from a learned potential's guess (PET-MAD or PET-OMat) where that lies near the starting structure, and from the starting structure too where the guess goes far. A few collinear magnetic orders are tried wherever a moment survives, and the relaxation keeps the starting symmetry unless such an order lowers it. All this is at 0 K, for perfectly ordered crystals, without zero-point energy, spin–orbit coupling, a Hubbard U or long-range dispersion forces."}, "caution": "Some of these results are doubtful; see the notes after them.", "values": {"volume_Å3_per_atom": 28.44, "density_g_per_cm3": 4.37, "formation_energy_eV_per_atom": -0.003, "cohesive_energy_eV_per_atom": 2.87, "band_gap_eV": 0.62, "least_direct_gap_eV": 1.29, "magnetic_order": "none"}, "structure": {"cell": {"a": 3.588, "c": 15.311}, "sites": [["As", "6c", 0, 0, 0.2113]], "relaxed_in": "r²SCAN", "starting_structure": "a measured one from the Crystallography Open Database", "before_relaxation": {"space_group": "R-3m", "cell": {"a": 3.76, "c": 10.547}, "sites": [["As", "6c", 0, 0, 0.2271]]}}, "measured": ["Measured at 299 K: a = 3.760 Å and c = 10.547 Å (Schiferl and Barrett, Journal of Applied Crystallography, 1969; COD 9009652). The relaxed volume is 32.2% larger. In the measured cell, the relaxed fractional coordinates put every atom within 0.17 Å of its measured place. One As atom's 6 nearest As in the measured crystal lie at a mean of 2.82 Å, and in the relaxed one the same atoms lie at a mean of 3.38 Å. Either the calculation or the measurement may be at fault, since published coordinates are often much less sure than the cell."], "notes_on_the_results": {"notes": ["Relaxed As: space group R-3m, 2 atoms in the primitive cell, 28.44 Å³ per atom, 4.37 g/cm³", "Neighbours: As has 3 As at 2.48 Å.", "The strongest bonds, judged by their lengths, form layers, and the shortest contact between those is As–As at 4.27 Å.", "DFT ends in this structure both from the starting structure and from a learned potential's guess.", "Formation energy: −0.003 eV per atom, from black As (space group Cmce, not its usual form).", "Magnetism: no moments survive from a start with parallel spins.", "Band gap (r²SCAN): 0.62 eV, indirect, from the zone-boundary point k = (0, 0, 1.5) to a point near k = (0.35, 0, 0.36). The least direct gap is 1.29 eV, at the zone-boundary point k = (0, 0, 1.5). Here k is in the reciprocal axes of the conventional cell."], "on_the_method": {"caveats": ["Its layers, chains or molecules are all but unbound in this functional, so its volume probably depends on where the relaxation stopped."]}}, "run_times": {"this_calculation": ["r²SCAN single point, 2 runs (2 atoms, spin-polarised): 3 s (196 k-points) and 4 s (6×6×6 k-mesh) on 4 vCPUs.", "r²SCAN relaxation, 6 runs (2 atoms): from 3 s (196 k-points, 2 steps) to 40 s (2,048 k-points, 13 steps) on 4 vCPUs, summing to 1.7 min.", "r²SCAN single point with band energies, 3 runs (2 atoms, 392 k-points): from 1 s (bands at 11 k-points) to 7 s (bands at 214 k-points) on 4 vCPUs, summing to 11 s.", "Together these used 7.9 vCPU-minutes."]}}